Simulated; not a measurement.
{"formula": "ScCrPt6", "space_group": "P4/mmm", "property": "orbital make-up of the electronic states", "method": {"name": "r²SCAN, with Löwdin's projections of the states", "program": "our DFT code", "known_error": "In our tests on 61 crystals, our DFT code and VASP agreed within 0.05 eV on a centre and 1 point on a share nine times in ten, but another choice of orbitals often changes a share by 10 to 60% of itself, and typically moves a centre by 0.1 eV, or by 0.3 for an early metal's d and 0.7 for a metal's p."}, "notes": ["Our DFT code projects the states on free atoms' orbitals, made orthogonal by Löwdin's method, and our own script averages over energy, so counts and shares are approximate.", "A shell's centre is the mean energy of the middle 80% of its filled states, over all its element's atoms, and its marks are the means around their 10% and 90% points. Its count includes its share of the bonds, so a formally empty shell has one too.", "Energies are from the Fermi level, and states are counted down to −12 eV, or −17 for Sc 3d and Cr 3d. A shell may have gaps between its marks, so its centre is a mean and needn't be a level. Weight in a distant band can pull a mark far out, and the centre too.", "Densities of states are of both spins, and are converged to about 5%, except beside narrow peaks and in dips. Those at the Fermi level are averaged over about 0.1 eV, so beside a steep edge they take in its tail.", "The rest of the states lies in shells that aren't named, such as most elements' outer s, or in no orbital, as between the atoms. Most metals' empty p shells aren't projected on, so their neighbours' counts and shares take in part of that weight.", "The d shell of Sc is wide enough to take in part of the neighbours' states, so its weight in the filled states and at the Fermi level can be too high.", "These states are calculated without spin–orbit coupling, which would split Pt 5d.", "The remaining notes are on the crystal's structure and ground state.", "r²SCAN puts the magnetic metals Cr, Fe and Co too low in energy beside many of their compounds, so one that has been made can seem unstable, most of all where that element is among its competing phases.", "r²SCAN can give a metal moments that are too large, or that the real one lacks, and can choose the wrong order."], "values": {"filled_shells": {"Sc 3d": {"electrons_per_atom": 1.9, "centre_eV": -3.2, "lower_mark_eV": -6.0, "upper_mark_eV": -0.7}, "Cr 3d": {"electrons_per_atom": 4.9, "centre_eV": -1.87, "lower_mark_eV": -5.1, "upper_mark_eV": -0.2}, "Pt 5d": {"electrons_per_atom": 8.9, "centre_eV": -3.51, "lower_mark_eV": -5.8, "upper_mark_eV": -1.1}}, "states_at_the_fermi_level_per_eV_per_atom": 1.06, "mean_states_per_eV_per_atom_in_ranges_from_the_fermi_level": {"−1.5 to 0 eV": 0.95, "−0.3 to 0 eV": 1.16, "0 to 0.3 eV": 0.78, "0 to 1.5 eV": 0.34}, "shares_at_the_fermi_level_percent": {"Pt 5d": 68, "Cr 3d": 20, "Sc 3d": 3, "the rest": 9}, "states_at_the_fermi_level_per_eV_per_atom_of_its_element": {"Sc 3d": 0.29, "Cr 3d": 1.73, "Pt 5d": 0.96}}, "structure": {"cell": {"a": 3.932, "c": 7.928}, "sites": [["Sc", "1a", 0, 0, 0], ["Cr", "1b", 0, 0, 0.5], ["Pt", "1c", 0.5, 0.5, 0], ["Pt", "1d", 0.5, 0.5, 0.5], ["Pt", "4i", 0, 0.5, 0.2542]], "relaxed_in": "r²SCAN", "starting_structure": "a calculated one from the Alexandria database"}, "ground_state": {"method": "r²SCAN", "program": "our DFT code", "energy_above_hull_meV_per_atom": 17, "magnetic_order": "antiferromagnetic"}, "notes_on_the_results": {"notes": ["Within 1.5 eV of the Fermi level the density of states, per eV and atom and averaged over about 0.1 eV, is highest (1.21) at −0.10 eV. Within 1.5 eV of the Fermi level it is lowest (0.090) at +1.40 eV."]}, "run_times": {"this_property": ["Our DFT code, r²SCAN single point with density of states (16 atoms, 243 k-points, 1,445-point k-mesh for the density of states, spin-polarised): 39 s on 16 vCPUs (AMD EPYC)."]}}